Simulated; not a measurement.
{"molecule": "HfClBr3", "what": "How tribromochlorohafnium ionises, takes up an electron and breaks into ions, in the gas", "formula": "Br3ClHf", "about": "Each species is calculated as one molecule in vacuum, in its lowest form found. Molecules are chosen to fill series, and some have never been made.", "series": ["The ions of MClBr3, in the gas", "The ions of HfBr3X, in the gas", "The ions of HfClX3, in the gas", "The ions of HfCl₄₋ₙBrₙ, in the gas", "The ions of HfClBrₙ, in the gas", "Ions by the loss of Cl from MClBr3, in the gas", "Ions by the loss of X from HfBr3X, in the gas", "Ions by the loss of Cl from HfClX3, in the gas", "Ions by the loss of Cl from HfCl₄₋ₙBrₙ, in the gas", "Ions by the loss of Cl from HfClBrₙ, in the gas", "Ions by the loss of Br from MClBr3, in the gas", "Ions by the loss of Br from HfBr3X, in the gas", "Ions by the loss of X from HfClX3, in the gas", "Ions by the loss of Br from HfCl₄₋ₙBrₙ, in the gas", "Ions by the loss of Br from HfClBrₙ, in the gas"], "method": {"program": "PySCF 2.15.1, with density fitting. Our own code converges most of its orbitals, by direct minimisation, moves the atoms, and does some of its sums in a faster order.", "structures": "Relaxed in ωB97X-D3(BJ) and def2-TZVP (def2-SVP on C and H past 12 atoms), with core potentials beyond Kr, and with diffuse s and p functions for an anion. Differences of its forces gave the harmonic vibrations. Hirshfeld's charges and spins rest on spherical, spin-restricted Hartree–Fock atoms in their ground configurations, with fractional fillings.", "search": "A neutral's shapes, conformers and spins were searched with the learned potential OrbMol-v2, and then with DFT. Each ion was relaxed in its likely spins, first in def2-SVP, from the neutral's structure, from forms that the potential proposed and, with up to 8 atoms, from stretched and bent ones. It's the lowest form that any start reached, even if its bonds changed. Other isomers weren't searched for, and may lie lower.", "energies": "Differences of single points on those structures, with all electrons and scalar relativity (X2C), in x2c-TZVPPall with diffuse s, p and d functions (on H, x2c-TZVPall with a diffuse s). Each electronic state is the lowest found in ωB97X-D3(BJ), and the other methods start from it. Open shells are unrestricted, and so is a singlet where that was found to lower it. The main method is ωB97M-V, whose VV10 term is added after convergence, and B2GP-PLYP is a double hybrid. Each species has the spin that is lowest in ωB97M-V, unless all three other functionals put another lower. PBE0, and r²SCAN more so, tend to spread a hole or an extra electron too widely, which makes such ions too stable. An anion counts only if it holds its electron, in ωB97M-V and at its own structure, since the energy of one that doesn't depends on the basis.", "CCSD(T)": "On BHandHLYP's determinant of the same state, in x2c-QZVPPall with diffuse s to f functions (on H, x2c-TZVPPall with diffuse s and p). The empty orbitals are cut to the natural ones with fillings over about 10⁻⁴, and MP2 adds the rest. The valence is correlated, with the outer core of groups 1 to 12 and the filled d shell of groups 13 and 14. It isn't extrapolated to a complete basis.", "shared_terms": "Every method's value includes the same spin–orbit shift, from two-component X2C with Boettger's screening, in a split-valence basis, with 30% exact and 70% non-collinear Slater exchange, whose spin part is scaled where a transition metal's spin would otherwise change. In tests that scaling itself lowered a state by up to 0.14 eV (2% of an ionisation energy), and which states had it isn't recorded. The shift can also miss much of a degenerate level's lowering, which matters most in small radicals of heavy metals. Adiabatic values and thresholds are for 0 K, with the same unscaled zero-point energies. Vertical ones have none. An affinity is positive where the anion lies below the neutral.", "neutrals_whose_search_was_refined_in_PBE0-D3(BJ)_in_dft": ["HfBr3"]}, "checks_against_measurements": ["On 24 measured vertical ionisation energies of transition metals' compounds (d⁰ and d¹⁰ halides and oxides, metallocenes and two carbonyls), ωB97M-V is off by a mean of 0.22 eV (2.3%), which passes the limit of 5% that was set beforehand, as do its trends. It had no case like this one, so this counts as unchecked.", "On 23 measured adiabatic ionisation energies of transition metals' compounds (small oxides, carbonyls, Cp compounds and three monofluorides), ωB97M-V is off by a mean of 0.22 eV (2.9%), which passes the limit of 5% that was set beforehand, as do its trends. It had no case like this one, so this counts as unchecked.", "On 36 measured adiabatic electron affinities of transition metals' compounds (mostly oxides and carbonyls, with only two halides), ωB97M-V is off by a mean of 0.20 eV (9.8%), which passes the limit of 12% that was set beforehand, as do its trends. It had no case like this one, so this counts as unchecked.", "On 14 measured vertical detachment energies (two thirds of them of metal halides' closed-shell anions), ωB97M-V is off by a mean of 0.13 eV (2.7%), but that is too few to judge. It gave no value for 1 more. Its mean signed error is -2.0%, and its largest is 0.22 eV. Its differences between related molecules are 17% off, and 5 of the 5 that are clearly not zero have the right sign. The other methods' mean errors are PBE0-D3(BJ) 11.1% on 14, r²SCAN-D4 15.0% on 14, B2GP-PLYP-D3(BJ) 5.4% on 14, CCSD(T) 1.2% on 14.", "On 16 measured thresholds of dissociative ionisation (of halomethanes, three hydrides and three carbonyls), ωB97M-V is off by a mean of 0.25 eV (2.1%), which passes the limit of 3% that was set beforehand, as do its trends. It had no case like this one, so this counts as unchecked.", "Vertical affinities and the other thresholds have no check of their own."], "check_of_the_search": "120 of these molecules, of up to 25 atoms, were drawn at random and calculated again from other starts, with twice the search. Of 63 main-group ones, 59 kept their ionisation energies and adiabatic affinity within 0.05 eV (about 0.5% of an ionisation energy), and in 1 a value changed by over 0.2 eV or only one search found the ion. Of 57 with a transition metal, 54 kept their ionisation energies and adiabatic affinity within 0.05 eV (about 0.5% of an ionisation energy), and in none a value changed by over 0.2 eV or only one search found the ion.", "check_in_a_second_code": "Psi4 1.11 repeated ωB97M-V's single points for 56 small molecules drawn at random, from its own first guess and with no search for the electronic state. Of 99 adiabatic ionisation energies and affinities, 88 agree within 0.02 eV (about 0.2% of an ionisation energy, or 1% of an affinity), and 9 differ by over 0.1 eV. In 8 of those Psi4's total energies are the higher, as they would be if it stopped in a higher state. The median difference is 0.3 meV. ", "ionisation": {"vertical_ionisation_energy": {"eV": {"ωB97M-V": 10.92, "PBE0-D3(BJ)": 10.5, "r²SCAN-D4": 10.31, "B2GP-PLYP-D3(BJ)": 10.75, "CCSD(T)": 10.95}, "agreement": "They agree on its sign, and span 0.64 eV (6% of ωB97M-V's).", "of_which_eV": {"spin–orbit": -0.1}}, "adiabatic_ionisation_energy": {"eV": {"ωB97M-V": 10.5, "PBE0-D3(BJ)": 10.34, "r²SCAN-D4": 10.35, "B2GP-PLYP-D3(BJ)": 10.49, "CCSD(T)": 10.59}, "agreement": "They agree on its sign, and span 0.25 eV (2% of ωB97M-V's).", "of_which_eV": {"zero-point": 0.0, "spin–orbit": -0.01}}, "the_ion's_relaxation_from_the_neutral's_structure_in_ωB97M-V_eV": -0.51, "the_orbital_that_is_emptied_in_ωB97M-V": {"percent_on": {"Br 4p": 100}, "rms_radius_Å": 2.6, "without_that_electron_it_is_a": "doublet"}}, "attachment": {"vertical_electron_affinity": {"eV": {"ωB97M-V": 0.88, "PBE0-D3(BJ)": 0.81, "r²SCAN-D4": 0.72, "B2GP-PLYP-D3(BJ)": 0.65, "CCSD(T)": 0.69}, "agreement": "They agree on its sign, and span 0.23 eV (26% of ωB97M-V's).", "of_which_eV": {"spin–orbit": 0.05}}, "adiabatic_electron_affinity": {"eV": {"ωB97M-V": 1.33, "PBE0-D3(BJ)": 1.25, "r²SCAN-D4": 1.24, "B2GP-PLYP-D3(BJ)": 1.17, "CCSD(T)": 1.27}, "agreement": "They agree on its sign, and span 0.16 eV (12% of ωB97M-V's).", "of_which_eV": {"zero-point": 0.02, "spin–orbit": -0.02}}, "anion's_vertical_detachment_energy": {"eV": {"ωB97M-V": 2.29, "PBE0-D3(BJ)": 2.22, "r²SCAN-D4": 2.22, "B2GP-PLYP-D3(BJ)": 2.12, "CCSD(T)": 2.16}, "agreement": "They agree on its sign, and span 0.17 eV (7% of ωB97M-V's).", "of_which_eV": {"spin–orbit": 0.01}}, "the_ion's_relaxation_from_the_neutral's_structure_in_ωB97M-V_eV": -0.51, "the_extra_electron's_orbital_in_the_relaxed_anion_in_ωB97M-V": {"percent_on": {"Hf 5d": 62, "Hf 6s": 16, "Br 4p": 10, "beyond the free atoms' filled and partly filled shells": 10}, "rms_radius_Å": 1.8, "without_that_electron_it_is_a": "singlet"}}, "breaking": {"a_threshold_is": "The least energy that an electron has to bring, for two parts at rest in their lowest forms. An ion can appear later than that, since no barrier or rate of breaking is calculated, and attachment happens only at the molecule's resonances, which aren't calculated either. A negative threshold means that the step gives out energy. To break a bond into neutrals or an ion pair, an electron usually has to excite the molecule first, which can take several eV more than the energy given. Only the breaks that are listed were calculated, and another, such as one within a ligand or the loss of H2 or HX, may need less.", "breaks": [{"parts": [{"species": "HfBr3", "name": "hafnium tribromide", "spins": {"HfBr3": "doublet", "HfBr3⁺": "singlet", "HfBr3⁻": "singlet"}, "in_ωB97M-V_eV": {"adiabatic ionisation energy": 7.61, "adiabatic electron affinity": 1.38}}, {"species": "Cl", "name": "chlorine atom", "spins": {"Cl": "doublet", "Cl⁺": "triplet", "Cl⁻": "singlet"}, "in_ωB97M-V_eV": {"adiabatic ionisation energy": 12.99, "adiabatic electron affinity": 3.59}}], "thresholds": [{"bond dissociation energy at 0 K": "HfClBr3 → HfBr3 + Cl", "eV": {"ωB97M-V": 5.21, "PBE0-D3(BJ)": 5.18, "r²SCAN-D4": 5.24, "B2GP-PLYP-D3(BJ)": 5.26, "CCSD(T)": 5.19}, "agreement": "They agree on its sign, and span 0.08 eV (2% of ωB97M-V's).", "of_which_eV": {"zero-point": -0.04, "spin–orbit": -0.03}}, {"dissociative ionisation": "e⁻ + HfClBr3 → HfBr3⁺ + Cl + 2 e⁻", "eV": {"ωB97M-V": 12.82, "PBE0-D3(BJ)": 12.72, "r²SCAN-D4": 12.81, "B2GP-PLYP-D3(BJ)": 12.77, "CCSD(T)": 12.79}, "agreement": "They agree on its sign, and span 0.10 eV (1% of ωB97M-V's).", "of_which_eV": {"zero-point": -0.03, "spin–orbit": -0.05}, "dissociation_energy_of_HfClBr3⁺_into_these_in_ωB97M-V_eV": 2.32}, {"dissociative ionisation": "e⁻ + HfClBr3 → HfBr3 + Cl⁺ + 2 e⁻", "eV": {"ωB97M-V": 18.19, "PBE0-D3(BJ)": 18.15, "r²SCAN-D4": 18.26, "B2GP-PLYP-D3(BJ)": 18.15, "CCSD(T)": 18.09}, "agreement": "They agree on its sign, and span 0.17 eV (1% of ωB97M-V's).", "of_which_eV": {"zero-point": -0.04, "spin–orbit": 0.0}, "dissociation_energy_of_HfClBr3⁺_into_these_in_ωB97M-V_eV": 7.69}, {"dissociative attachment": "e⁻ + HfClBr3 → HfBr3⁻ + Cl", "eV": {"ωB97M-V": 3.82, "PBE0-D3(BJ)": 3.94, "r²SCAN-D4": 4.03, "B2GP-PLYP-D3(BJ)": 3.9, "CCSD(T)": 3.69}, "agreement": "They agree on its sign, and span 0.34 eV (9% of ωB97M-V's).", "of_which_eV": {"zero-point": -0.05, "spin–orbit": -0.05}, "dissociation_energy_of_HfClBr3⁻_into_these_in_ωB97M-V_eV": 5.16}, {"dissociative attachment": "e⁻ + HfClBr3 → HfBr3 + Cl⁻", "eV": {"ωB97M-V": 1.62, "PBE0-D3(BJ)": 1.66, "r²SCAN-D4": 1.66, "B2GP-PLYP-D3(BJ)": 1.75, "CCSD(T)": 1.67}, "agreement": "They agree on its sign, and span 0.13 eV (8% of ωB97M-V's).", "of_which_eV": {"zero-point": -0.04, "spin–orbit": 0.01}, "dissociation_energy_of_HfClBr3⁻_into_these_in_ωB97M-V_eV": 2.96}, {"ion pair": "e⁻ + HfClBr3 → HfBr3⁺ + Cl⁻ + e⁻", "eV": {"ωB97M-V": 9.24, "PBE0-D3(BJ)": 9.2, "r²SCAN-D4": 9.24, "B2GP-PLYP-D3(BJ)": 9.26, "CCSD(T)": 9.27}, "agreement": "They agree on its sign, and span 0.07 eV (1% of ωB97M-V's).", "of_which_eV": {"zero-point": -0.03, "spin–orbit": -0.01}}]}, {"parts": [{"species": "HfClBr2", "name": "dibromochlorohafnium", "spins": {"HfClBr2": "doublet", "HfClBr2⁺": "singlet", "HfClBr2⁻": "singlet"}, "in_ωB97M-V_eV": {"adiabatic ionisation energy": 7.67, "adiabatic electron affinity": 1.37}}, {"species": "Br", "name": "bromine atom", "spins": {"Br": "doublet", "Br⁺": "triplet", "Br⁻": "singlet"}, "in_ωB97M-V_eV": {"adiabatic ionisation energy": 11.71, "adiabatic electron affinity": 3.23}}], "thresholds": [{"bond dissociation energy at 0 K": "HfClBr3 → HfClBr2 + Br", "eV": {"ωB97M-V": 4.44, "PBE0-D3(BJ)": 4.51, "r²SCAN-D4": 4.57, "B2GP-PLYP-D3(BJ)": 4.62, "CCSD(T)": 4.5}, "agreement": "They agree on its sign, and span 0.18 eV (4% of ωB97M-V's).", "of_which_eV": {"zero-point": -0.03, "spin–orbit": -0.13}}, {"dissociative ionisation": "e⁻ + HfClBr3 → HfClBr2⁺ + Br + 2 e⁻", "eV": {"ωB97M-V": 12.1, "PBE0-D3(BJ)": 12.12, "r²SCAN-D4": 12.21, "B2GP-PLYP-D3(BJ)": 12.21, "CCSD(T)": 12.17}, "agreement": "They agree on its sign, and span 0.11 eV (1% of ωB97M-V's).", "of_which_eV": {"zero-point": -0.02, "spin–orbit": -0.15}, "dissociation_energy_of_HfClBr3⁺_into_these_in_ωB97M-V_eV": 1.6}, {"dissociative ionisation": "e⁻ + HfClBr3 → HfClBr2 + Br⁺ + 2 e⁻", "eV": {"ωB97M-V": 16.15, "PBE0-D3(BJ)": 16.26, "r²SCAN-D4": 16.38, "B2GP-PLYP-D3(BJ)": 16.29, "CCSD(T)": 16.18}, "agreement": "They agree on its sign, and span 0.23 eV (1% of ωB97M-V's).", "of_which_eV": {"zero-point": -0.03, "spin–orbit": -0.18}, "dissociation_energy_of_HfClBr3⁺_into_these_in_ωB97M-V_eV": 5.65}, {"dissociative attachment": "e⁻ + HfClBr3 → HfClBr2⁻ + Br", "eV": {"ωB97M-V": 3.07, "PBE0-D3(BJ)": 3.29, "r²SCAN-D4": 3.44, "B2GP-PLYP-D3(BJ)": 3.27, "CCSD(T)": 3.02}, "agreement": "They agree on its sign, and span 0.42 eV (14% of ωB97M-V's).", "of_which_eV": {"zero-point": -0.04, "spin–orbit": -0.15}, "dissociation_energy_of_HfClBr3⁻_into_these_in_ωB97M-V_eV": 4.4}, {"dissociative attachment": "e⁻ + HfClBr3 → HfClBr2 + Br⁻", "eV": {"ωB97M-V": 1.21, "PBE0-D3(BJ)": 1.25, "r²SCAN-D4": 1.24, "B2GP-PLYP-D3(BJ)": 1.39, "CCSD(T)": 1.24}, "agreement": "They agree on its sign, and span 0.18 eV (15% of ωB97M-V's).", "of_which_eV": {"zero-point": -0.03, "spin–orbit": 0.03}, "dissociation_energy_of_HfClBr3⁻_into_these_in_ωB97M-V_eV": 2.54}, {"ion pair": "e⁻ + HfClBr3 → HfClBr2⁺ + Br⁻ + e⁻", "eV": {"ωB97M-V": 8.87, "PBE0-D3(BJ)": 8.86, "r²SCAN-D4": 8.88, "B2GP-PLYP-D3(BJ)": 8.97, "CCSD(T)": 8.9}, "agreement": "They agree on its sign, and span 0.11 eV (1% of ωB97M-V's).", "of_which_eV": {"zero-point": -0.02, "spin–orbit": 0.01}}]}], "notes": ["In ωB97M-V the lowest dissociative ionisation here is e⁻ + HfClBr3 → HfClBr2⁺ + Br + 2 e⁻, at 12.10 eV. It's the lowest in the other methods too.", "In ωB97M-V the lowest dissociative attachment here is e⁻ + HfClBr3 → HfClBr2 + Br⁻, at 1.21 eV. It's the lowest in the other methods too."]}, "structures": [{"species": "HfClBr3", "spin": "singlet", "starts_relaxed": {"by the learned potential": 16, "by DFT": 5}, "in_ωB97X-D3(BJ)": {"parts": [{"part": "Hf", "count": 1, "Hirshfeld_charge_e": 0.56}, {"part": "Cl", "count": 1, "distances_Å": {"Hf–Cl": 2.31}, "Hirshfeld_charge_e": -0.16}, {"part": "Br", "count": 3, "distances_Å": {"Hf–Br": 2.457}, "Hirshfeld_charge_e": -0.13}], "angles_degrees": {"Br–Hf–Br": [110], "Br–Hf–Cl": [109]}, "zero_point_energy_eV": 0.1, "harmonic_wavenumbers_cm⁻¹": "64 65 73 89 90 256 289 289 403", "atoms_Å": "Hf 0.000 0.000 0.000; Cl 0.069 1.608 1.657; Br -0.640 -2.158 0.983; Br -1.650 0.653 -1.699; Br 2.217 -0.197 -1.039"}}, {"species": "HfClBr3⁺", "spin": "doublet", "⟨S²⟩_in_ωB97M-V": 0.76, "starts_relaxed": {"by the learned potential": 22, "by DFT": 9}, "in_ωB97X-D3(BJ)": {"parts": [{"part": "Hf", "count": 1, "Hirshfeld_charge_e": 0.73, "Hirshfeld_spin": -0.01}, {"part": "Cl", "count": 1, "distances_Å": {"Hf–Cl": 2.268}, "Hirshfeld_charge_e": -0.06, "Hirshfeld_spin": 0.0}, {"part": "Br", "count": 2, "distances_Å": {"Hf–Br": 2.529}, "Hirshfeld_charge_e": 0.17, "Hirshfeld_spin": 0.5}, {"part": "Br", "count": 1, "distances_Å": {"Hf–Br": 2.409}, "Hirshfeld_charge_e": 0.0, "Hirshfeld_spin": 0.0}], "angles_degrees": {"Br–Hf–Br": [71, 116], "Br–Hf–Cl": [116]}, "zero_point_energy_eV": 0.098, "harmonic_wavenumbers_cm⁻¹": "43 58 59 83 121 204 257 314 442", "atoms_Å": "Hf 0.000 0.000 0.000; Cl -0.067 1.559 1.646; Br -1.268 -2.138 0.468; Br -2.026 -0.102 -1.512; Br 2.131 -0.269 -1.092"}}, {"species": "HfClBr3⁻", "spin": "doublet", "⟨S²⟩_in_ωB97M-V": 0.75, "starts_relaxed": {"by the learned potential": 22, "by DFT": 10}, "in_ωB97X-D3(BJ)": {"parts": [{"part": "Hf", "count": 1, "Hirshfeld_charge_e": 0.3, "Hirshfeld_spin": 0.83}, {"part": "Cl", "count": 1, "distances_Å": {"Hf–Cl": 2.402}, "Hirshfeld_charge_e": -0.32, "Hirshfeld_spin": 0.04}, {"part": "Br", "count": 3, "distances_Å": {"Hf–Br": 2.559}, "Hirshfeld_charge_e": -0.33, "Hirshfeld_spin": 0.04}], "angles_degrees": {"Br–Hf–Br": [97, 138], "Br–Hf–Cl": [98, 138]}, "zero_point_energy_eV": 0.082, "harmonic_wavenumbers_cm⁻¹": "41 63 68 71 93 207 220 234 326", "atoms_Å": "Hf 0.000 0.000 0.000; Cl 0.548 1.275 1.961; Br -1.212 -1.924 1.175; Br -1.577 0.189 -2.011; Br 2.187 0.372 -1.276"}}], "run_times": ["search over shapes, conformers and spins, with the learned potential OrbMol-v2, 2 runs (4 to 5 atoms): 14 to 15 s each on 4 vCPUs (AMD EPYC).", "ωB97X-D3(BJ) relaxations of a neutral species, with its vibrations, and its single points in four functionals and with spin–orbit coupling, and its ions at that structure, its Hartree–Fock orbitals and its dipole in small fields, in PySCF, 3 runs (4 to 5 atoms): 574 to 1,468 s each on 8 vCPUs (AMD EPYC).", "CCSD(T) in a quadruple-zeta basis, in PySCF, 18 runs (4 to 5 atoms): 119 to 3,184 s each on 16 vCPUs (AMD EPYC, Intel Xeon).", "search over the ions' shapes, conformers and spins, with the learned potential OrbMol-v2, 3 runs (4 to 5 atoms): 20 to 31 s each on 4 vCPUs (AMD EPYC).", "ωB97X-D3(BJ) relaxations of a cation, with its vibrations, and its single points in four functionals and with spin–orbit coupling, in PySCF, 3 runs (4 to 5 atoms): 591 to 1,576 s each on 8 vCPUs (AMD EPYC).", "ωB97X-D3(BJ) relaxations of an anion, with its vibrations, and its single points in four functionals and with spin–orbit coupling, in PySCF, 3 runs (4 to 5 atoms): 888 to 1,691 s each on 8 vCPUs (AMD EPYC, Intel Xeon).", "ωB97X-D3(BJ) relaxations of a neutral species, with its vibrations, and its single points in four functionals and with spin–orbit coupling, and its ions at that structure, its Hartree–Fock orbitals and its dipole in small fields, in PySCF, 2 runs (1 atoms): 18 to 20 s each on 4 vCPUs (AMD EPYC).", "CCSD(T) in a quadruple-zeta basis, in PySCF, 6 runs (1 atoms): 6 to 16 s each on 4 vCPUs (AMD EPYC).", "ωB97X-D3(BJ) relaxations of a cation, with its vibrations, and its single points in four functionals and with spin–orbit coupling, in PySCF, 2 runs (1 atoms): 14 to 17 s each on 4 vCPUs (AMD EPYC).", "ωB97X-D3(BJ) relaxations of an anion, with its vibrations, and its single points in four functionals and with spin–orbit coupling, in PySCF, 2 runs (1 atoms): 13 to 22 s each on 4 vCPUs (AMD EPYC)."]}